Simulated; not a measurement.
{"formula": "YSc2", "space_group": "Cmcm", "property": "relaxed structure and formation energy", "method": {"name": "r²SCAN", "program": "dft", "known_error": "On alloys and other crystals with few anions or none in our tests, it missed measured formation enthalpies by 0.05 eV per atom and volumes by 1.5% on average. Its competing phases and elements may have used any of our builds. Put on one zero, their energies agreed within 0.13 meV per atom in nine of ten, but about one magnetic run in fifty ended in another state."}, "notes": ["A learned potential took the relaxation's first steps, and DFT finished it. No distortion of lower symmetry was looked for, except any that an order of spins or orbitals brings, so the crystal may be unstable against one.", "The hull is built from a list of measured and predicted phases of these elements, in the same method. Most of those were relaxed by a learned potential and then loosely by DFT, which in a few left the potential's cell as it was.", "In our tests the cohesive energies of 22 transition metals missed by 0.4 eV per atom on average, and a compound carries its elements' errors in proportion.", "The states at the Fermi level are averaged over about 0.1 eV.", "A label such as Sc1 counts that element's sites, in the structure's order.", "The formation energy is relative to hcp Y (ferromagnetic in r²SCAN, unlike the real metal; the moments lower that metal by about 40 meV per Y atom) and hcp Sc (ferromagnetic in r²SCAN, unlike the real metal; the moments lower that metal by about 40 meV per Sc atom).", "r²SCAN can give a metal moments that are too large, or that the real one lacks, and can choose the wrong order."], "values": {"formation_energy_eV_per_atom": 0.04, "energy_above_hull_meV_per_atom": 40, "cohesive_energy_eV_per_atom": 4.02, "band_gap_eV": 0.0, "states_at_fermi_level_per_eV_per_atom": 0.88, "unenhanced_sommerfeld_coefficient_mJ_per_K2_per_mol_of_atoms": 2.08, "density_g_per_cm3": 3.56, "volume_Å3_per_atom": 27.79, "magnetic_order": "ferromagnetic", "kind_of_order_is_decided_in_this_method": true, "net_moment_μB_per_formula_unit": 2.03, "dimensions_of_bonding": 3, "is_polar": false, "nearest_neighbours_Å": {"Sc–Sc": 3.38, "Y–Sc": 3.38}, "neighbours": {"Y": "10 Sc (6 at 3.38, 2 at 3.40 and 2 at 3.44 Å) and 2 Y at 3.42 Å [anticuboctahedron]", "Sc1": "6 Y (4 at 3.38 and 2 at 3.40 Å) and 6 Sc (2 at 3.38, 2 at 3.40 and 2 at 3.42 Å) [anticuboctahedron]", "Sc2": "8 Sc (2 at 3.38, 4 at 3.40 and 2 at 3.42 Å) and 4 Y (2 at 3.38 and 2 at 3.44 Å) [anticuboctahedron]"}, "lowest_mixture_of_other_formulas": [{"formula": "Sc", "share_of_atoms": 0.667}, {"formula": "Y", "share_of_atoms": 0.333}], "energy_above_that_mixture_meV_per_atom": 40}, "structure": {"cell": {"a": 3.418, "b": 17.701, "c": 5.513}, "sites": [["Y", "4c", 0, 0.1101, 0.25], ["Sc", "4c", 0, 0.4439, 0.25], ["Sc", "4c", 0, 0.7789, 0.25]], "relaxed_in": "r²SCAN", "before_relaxation": {"source": "a calculated one from the Alexandria database", "space_group": "Cmcm", "cell": {"a": 3.428, "b": 17.77, "c": 5.336}, "sites": [["Y", "4c", 0, 0.1109, 0.25], ["Sc", "4c", 0, 0.4437, 0.25], ["Sc", "4c", 0, 0.7784, 0.25]]}}, "notes_on_the_results": {"notes": ["Another structure of this formula, one from Alexandria in space group C2/m, lies 2 meV per atom below the crystal, which counts as a tie, and has nearly the same volume."]}, "run_times": {"relaxation_and_ground_state": ["The learned potential PET-MAD, first guess at the structure, which DFT may not use (6 atoms): 14 s on 4 vCPUs (AMD EPYC).", "r²SCAN single point, 9 runs (6 atoms): from 13 s (288 k-points, light settings) to 69 s (288 k-points, spin-polarised, light settings) on 4 vCPUs (Intel Xeon), summing to 5.5 min.", "r²SCAN single point, 27 runs (spin-polarised): from 14 s to 2.5 min (both of those: 12 atoms, 144 k-points, light settings) on 16 vCPUs (Intel Xeon), summing to 16 min.", "r²SCAN relaxation, 2 runs (spin-polarised, 5 steps): 21 s (6 atoms, 288 k-points) and 25 s (12 atoms, 140 k-points) on 16 vCPUs (Intel Xeon).", "r²SCAN single point (6 atoms, 288 k-points, spin-polarised, light settings): 4.0 min on 4 vCPUs (Intel Xeon).", "r²SCAN single point with band energies (6 atoms, 560 k-points, bands at 236 k-points, spin-polarised): 25 s on 16 vCPUs (Intel Xeon).", "Together these used 5.1 vCPU-hours."]}}